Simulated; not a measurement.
{"about": "The threshold displacement energy is the least kinetic energy that one atom of a crystal has to be given for a defect to be left behind. It decides which ions and electrons damage the crystal in plasma etching, ion implantation and electron microscopy, and it depends strongly on the direction of the kick.", "case": "Si, bonded to 4 N, in Si3N4 (β-Si₃N₄ structure), kicked in one direction (random direction 6, along [0.23 0.03 −0.26 1], 60° from pointing at a bonded neighbour)", "series": ["Displacing Si, bonded to 4 N, in Si3N4 (β-Si₃N₄ structure), as the kick's direction (indexed in hexagonal axes) changes", "Displacing an atom A, bonded to 4 X, in crystals A3X4 of the β-Si₃N₄ structure, with the kick's direction fixed (random direction 6, along [0.23 0.03 −0.26 1], 60° from pointing at a bonded neighbour), as the crystal changes"], "method": "Born–Oppenheimer molecular dynamics in r²SCAN, in VASP (plane waves to 400 eV, the PAW files Si_GW, N_GW_new, the Γ point alone, no spin, and Gaussian smearing of 0.1 eV), in a cell of 182 atoms at the lattice constants of r²SCAN. One atom of the relaxed crystal is given the kick, and our own velocity Verlet integrator moves the atoms on VASP's forces. Friction on the half of the atoms that lie farthest from the kick stands in for the rest of the crystal. A trajectory ends once every atom is back on a site of its own element, though not necessarily its first one, or once the damage has stopped changing. What is left is then relaxed, and counts as damage if an atom is still out of place and the cell lies over 0.5 eV above the perfect one. The kick is raised in strides of 20%, or more while no atom gets far, and the first stride that leaves damage is halved. Where an atom first went over 1.8 bonds and came back, at under two thirds of the threshold, the kicks 9.5% on either side are tried too.", "limits": "The nuclei are classical and start at rest, with no thermal or zero-point motion, which would blur the threshold. The electrons stay in their lowest state without spin, so excited states and doping play no part. The cell as a whole is neutral, though a vacancy and an interstitial in it can take opposite charges. Damage counts as lasting if it's still there at the end, however small the barrier to its healing, so much of it may not survive at room temperature. A stronger kick doesn't always leave more damage, and a narrow window of damage can be missed between the kicks that were tried, or below them.", "tests_of_the_method": "The cell's size, the friction and the rules for ending a trajectory were tested without DFT, on 180 thresholds in eight classical models of Si, diamond, SiC, GaN, CdTe, quartz and MgO, against longer runs in cells of about 4,000 atoms with no friction, and with the damage relaxed in both. Of the thresholds for any damage, 60% were the same and 86% within 20%, but 8% differed by over a factor of 1.5, and those for a vacancy and an interstitial did about as well. In the same models a search in steps of 9.5% found a lower window of damage in a tenth of the cases, a median 30% lower. The PAW files' errors at short range are from two free atoms' energy in r²SCAN, in VASP at 400 eV, less that with all electrons, in PySCF. Of 24 relaxed vacancy–interstitial pairs that were drawn at random (in Al2O3, AlN, GaAs, Ge, MgO, Si3N4, SiC, SiGe, SiO2), and run for 0.5 ps at about 250 K, 24 lasted. ", "lab_check": "In crystals of this sort these thresholds haven't been checked against measurements. In oxides, the same method's least thresholds for O came out 60% and 72% under two measured ones.", "crystal_in_r²SCAN": {"name": "Si3N4 (β-Si₃N₄ structure)", "axes_in_which_directions_are_indexed_Å": {"a": [7.602, 0.0, 0.0], "b": [-3.801, 6.584, 0.0], "c": [0.0, 0.0, 2.905]}, "volume_per_atom_Å³": 10.39, "masses_Da": {"Si": 28.08, "N": 14.01}, "shortest_distance_between_the_supercell's_images_Å": 13.2, "the_struck_atom's_bonds_Å": {"N": [1.73, 1.73, 1.74, 1.74]}, "the_struck_atom's_Bader_charge": 3.08, "mean_Bader_charges": {"Si": 3.08, "N": -2.31}}, "direction": {"name": "random direction 6, along [0.23 0.03 −0.26 1], 60° from pointing at a bonded neighbour", "unit_vector": [0.606, 0.439, 0.663], "atoms_near_its_line": [{"element": "N", "ahead_Å": 0.26, "aside_Å": 1.72}, {"element": "N", "ahead_Å": 0.67, "aside_Å": 1.59}, {"element": "N", "ahead_Å": 0.87, "aside_Å": 1.5}, {"element": "N", "ahead_Å": 3.36, "aside_Å": 1.25}, {"element": "Si", "ahead_Å": 3.89, "aside_Å": 1.51}]}, "threshold_displacement_energy_in_r²SCAN": {"for_any_lasting_damage": {"eV": 34.2, "between_eV": [32.6, 35.7]}, "for_a_vacancy_and_an_interstitial": {"eV": 34.2, "between_eV": [32.6, 35.7]}, "about": "Each is the middle of the two kicks that it lies between. The second needs an empty site: one that is left over when as many sites as possible are each given an atom of their own, within 0.8 of their shortest bond, or 0.65 for an atom of another element that has a nearer site. The second is usually sought up to three times the first, or 153 eV. The first also counts switched bonds and swapped atoms, if they cost over 0.5 eV. Either counts damage among any of the crystal's elements, and not only the struck one."}, "kicks_tried_in_r²SCAN": [{"kick_eV": 11.9, "outcome": "no damage: the crystal healed", "farthest_move_of_the_struck_atom_Å": 1.82, "most_kinetic_energy_of_another_atom_eV": 2.7, "fs": 132, "steps": 52, "drift_in_energy_as_percent_of_the_kick": 1.3}, {"kick_eV": 14.3, "outcome": "no damage: the crystal healed", "farthest_move_of_the_struck_atom_Å": 2.03, "most_kinetic_energy_of_another_atom_eV": 2.9, "fs": 128, "steps": 54, "drift_in_energy_as_percent_of_the_kick": 1.2}, {"kick_eV": 17.2, "outcome": "no damage: the crystal healed", "farthest_move_of_the_struck_atom_Å": 2.22, "most_kinetic_energy_of_another_atom_eV": 3.1, "fs": 124, "steps": 56, "drift_in_energy_as_percent_of_the_kick": 1.4}, {"kick_eV": 20.6, "outcome": "no damage: the crystal healed", "farthest_move_of_the_struck_atom_Å": 2.41, "most_kinetic_energy_of_another_atom_eV": 3.4, "fs": 120, "steps": 64, "drift_in_energy_as_percent_of_the_kick": 0.9}, {"kick_eV": 24.8, "outcome": "no damage: the crystal healed", "farthest_move_of_the_struck_atom_Å": 2.63, "most_kinetic_energy_of_another_atom_eV": 4.0, "fs": 145, "steps": 78, "drift_in_energy_as_percent_of_the_kick": 0.7}, {"kick_eV": 29.7, "outcome": "no damage: the crystal healed", "farthest_move_of_the_struck_atom_Å": 2.95, "most_kinetic_energy_of_another_atom_eV": 4.8, "fs": 151, "steps": 89, "drift_in_energy_as_percent_of_the_kick": 0.6}, {"kick_eV": 32.6, "outcome": "no damage: the crystal healed", "farthest_move_of_the_struck_atom_Å": 3.28, "most_kinetic_energy_of_another_atom_eV": 3.2, "fs": 151, "steps": 87, "drift_in_energy_as_percent_of_the_kick": 0.8}, {"kick_eV": 35.7, "outcome": "damage (empty sites: 1 Si; atoms between sites or sharing one: 2 Si)", "farthest_move_of_the_struck_atom_Å": 4.0, "most_kinetic_energy_of_another_atom_eV": 2.6, "stored_energy_eV": 14.77, "fs": 356, "steps": 137, "drift_in_energy_as_percent_of_the_kick": 0.5}], "course_of_the_weakest_damaging_kick_in_r²SCAN": {"kick_eV": 35.7, "columns": ["fs", "the struck atom's distance from its site, Å", "its kinetic energy, eV", "the cell's potential energy, eV"], "rows": [[3.59, 0.55, 32.21, 3.45], [5.05, 0.77, 30.23, 5.25], [7.32, 1.09, 27.69, 7.31], [11.34, 1.62, 23.45, 10.43], [16.62, 2.24, 17.23, 14.72], [25.37, 2.94, 5.16, 21.28], [38.14, 3.4, 1.26, 26.58], [55.08, 3.75, 0.29, 27.49], [83.48, 3.95, 0.49, 26.45], [124.28, 3.85, 0.7, 25.46], [186.68, 3.43, 1.38, 22.24], [275.79, 3.68, 0.01, 21.59]], "highest_potential_energy": {"eV": 28.71, "as_percent_of_the_kick": 80, "fs": 49.1, "the_struck_atom's_distance_from_its_site_Å": 3.66}, "most_kinetic_energy_of_another_atom": {"element": "N", "eV": 2.56, "fs": 26.8}, "closest_approaches_Å": {"N–N": 2.45, "N–Si": 1.41, "Si–Si": 1.88}, "error_of_the_PAW_files_for_two_free_atoms_that_close_as_percent_of_the_kick": {"N–Si": 0.1}}, "what_it_leaves_in_r²SCAN": {"kick_eV": 35.7, "the_struck_atom_ends": "between sites, 3.6 Å from its start", "empty_sites": [{"element": "Si", "from_the_struck_atom's_site_Å": 0.0}], "atoms_out_of_place": 2, "those_atoms": [{"atom": "the struck Si (number 0)", "moved_Å": 3.63, "nearest_site": "Si", "from_that_site_Å": 1.03, "from_the_nearest_empty_site_or_its_periodic_image_Å": 3.63, "neighbours_Å": [["N", 1.64], ["N", 1.76], ["N", 1.78], ["N", 1.81], ["Si", 2.46], ["Si", 2.55]]}, {"atom": "another Si (number 18)", "moved_Å": 1.78, "nearest_site": "Si", "from_that_site_Å": 1.78, "from_the_nearest_empty_site_or_its_periodic_image_Å": 5.53, "neighbours_Å": [["N", 1.76], ["N", 1.99], ["N", 2.04], ["Si", 2.55]]}], "atoms_that_took_a_like_atom's_site": 0, "stored_energy_eV": 14.77, "stored_as_percent_of_the_kick": 41}, "energies_by_method": {"about": "Single points in VASP, without spin, on the r²SCAN structures from the kick of 35.7 eV, each less the perfect cell's energy in the same method. They show how far the methods agree on the energies behind the threshold, and aren't thresholds themselves.", "potential_energy_of_its_highest_frame": {"r²SCAN": {"eV": 28.71}, "PBEsol": {"eV": 26.92, "percent_over_r²SCAN": -6.2}, "RPBE": {"eV": 27.21, "percent_over_r²SCAN": -5.2}, "HSE06": {"eV": 28.88, "percent_over_r²SCAN": 0.6}, "with_other_settings": {"r²SCAN on four k-points": {"eV": 28.72, "percent_over_r²SCAN": 0.0}}, "the_methods_agree_on_its_sign": true}, "energy_stored_in_the_relaxed_damage": {"r²SCAN": {"eV": 14.77}, "PBEsol": {"eV": 13.69, "percent_over_r²SCAN": -7.3}, "RPBE": {"eV": 13.72, "percent_over_r²SCAN": -7.1}, "HSE06": {"eV": 15.72, "percent_over_r²SCAN": 6.5}, "with_other_settings": {"r²SCAN on four k-points": {"eV": 14.78, "percent_over_r²SCAN": 0.1}}, "the_methods_agree_on_its_sign": true}, "spin": "In r²SCAN, from parallel moments on the atoms around the damage, spin lowers its energy by 0.34 eV (2%), with a net moment of 2.0 μB."}, "projectiles_from_r²SCAN's_threshold_for_any_damage": {"about": "The least energy with which each could hand a free atom of this element 34.2 eV, in one head-on collision. These aren't a real ion's thresholds: it loses energy on its way in and pushes on several atoms at once, but in a compound can hand on more by way of another element's atom.", "ions_eV": {"H": 256.0, "He": 78.3, "B": 42.6, "F": 35.5, "Ar": 35.3, "As": 43.1, "Xe": 58.9}, "electron_keV": 331.0}, "structures": {"about": "Lengths are in Å, positions are Cartesian, and atoms are counted from 0.", "primitive_cell": {"symbols": ["Si", "Si", "Si", "Si", "Si", "Si", "N", "N", "N", "N", "N", "N", "N", "N"], "cell": [[7.6021, 0.0, 0.0], [-3.8011, 6.5836, 0.0], [0.0, 0.0, 2.9051]], "positions": [[-1.592, 5.0628, 2.1788], [5.3931, 1.5208, 0.7263], [3.5885, 3.9102, 0.7263], [0.2125, 2.6735, 2.1788], [1.3795, 5.431, 2.1788], [2.4215, 1.1527, 0.7263], [0.0, 4.3891, 2.1788], [3.8011, 2.1945, 0.7263], [2.3935, 0.2036, 2.1788], [1.4075, 6.38, 0.7263], [-2.428, 4.6126, 0.7263], [6.229, 1.9711, 2.1788], [2.7806, 4.409, 2.1788], [1.0204, 2.1746, 0.7263]]}, "struck_atom_of_the_primitive_cell": 0, "supercell_in_primitive_vectors": [[2, 1, 0], [1, -1, 1], [1, 0, -4]], "struck_atom_of_the_supercell": {"number": 0, "starts_at": [-1.592, 5.063, 2.179]}, "supercell_after_the_kick_of_35.7_eV": {"symbols": ["Si", "Si", "Si", "Si", "Si", "Si", "N", "N", "N", "N", "N", "N", "N", "N", "Si", "Si", "Si", "Si", "Si", "Si", "N", "N", "N", "N", "N", "N", "N", "N", "Si", "Si", "Si", "Si", "Si", "Si", "N", "N", "N", "N", "N", "N", "N", "N", "Si", "Si", "Si", "Si", "Si", "Si", "N", "N", "N", "N", "N", "N", "N", "N", "Si", "Si", "Si", "Si", "Si", "Si", "N", "N", "N", "N", "N", "N", "N", "N", "Si", "Si", "Si", "Si", "Si", "Si", "N", "N", "N", "N", "N", "N", "N", "N", "Si", "Si", "Si", "Si", "Si", "Si", "N", "N", "N", "N", "N", "N", "N", "N", "Si", "Si", "Si", "Si", "Si", "Si", "N", "N", "N", "N", "N", "N", "N", "N", "Si", "Si", "Si", "Si", "Si", "Si", "N", "N", "N", "N", "N", "N", "N", "N", "Si", "Si", "Si", "Si", "Si", "Si", "N", "N", "N", "N", "N", "N", "N", "N", "Si", "Si", "Si", "Si", "Si", "Si", "N", "N", "N", "N", "N", "N", "N", "N", "Si", "Si", "Si", "Si", "Si", "Si", "N", "N", "N", "N", "N", "N", "N", "N", "Si", "Si", "Si", "Si", "Si", "Si", "N", "N", "N", "N", "N", "N", "N", "N"], "cell": [[11.4032, 6.5836, 0.0], [11.4032, -6.5836, 2.9051], [7.6021, 0.0, -11.6204]], "positions": [[0.45, 5.89, 5.06], [5.39, 1.52, 0.73], [3.61, 3.92, 0.73], [0.18, 2.71, 2.18], [1.39, 5.4, 2.18], [2.41, 1.16, 0.73], [0.13, 4.37, 2.26], [3.8, 2.2, 0.74], [2.39, 0.2, 2.18], [1.47, 6.38, 0.75], [-2.47, 4.55, 0.62], [6.24, 1.96, 2.18], [2.89, 4.49, 2.21], [1.01, 2.15, 0.73], [5.79, 4.92, -6.58], [13.01, 1.49, -7.99], [11.26, 3.86, -8.01], [7.8, 2.67, -6.55], [10.59, 6.19, -6.56], [10.01, 1.15, -7.99], [7.44, 4.36, -6.51], [11.41, 2.16, -7.99], [9.98, 0.21, -6.54], [9.11, 6.44, -7.86], [4.99, 4.64, -7.93], [13.84, 1.95, -6.54], [10.49, 4.42, -6.54], [8.62, 2.18, -7.98], [5.99, 5.07, -3.62], [13.01, 1.49, -5.09], [11.24, 3.86, -5.08], [7.81, 2.68, -3.65], [9.0, 5.41, -3.66], [10.01, 1.15, -5.09], [7.6, 4.41, -3.68], [11.41, 2.16, -5.09], [9.97, 0.22, -3.64], [9.07, 6.43, -5.21], [5.08, 4.66, -5.03], [13.82, 1.96, -3.63], [10.41, 4.43, -3.66], [8.63, 2.21, -5.1], [6.02, 5.06, -0.73], [12.98, 1.52, -2.18], [11.2, 3.92, -2.18], [7.81, 2.68, -0.73], [8.98, 5.44, -0.74], [10.01, 1.17, -2.19], [7.61, 4.39, -0.75], [11.4, 2.21, -2.2], [10.0, 0.22, -0.74], [9.02, 6.38, -2.22], [5.17, 4.62, -2.17], [13.83, 1.97, -0.73], [10.39, 4.42, -0.74], [8.62, 2.2, -2.19], [6.04, 5.05, 2.17], [12.99, 1.52, 0.73], [11.19, 3.91, 0.72], [7.83, 2.66, 2.18], [8.99, 5.44, 2.16], [10.03, 1.15, 0.73], [7.62, 4.38, 2.17], [11.41, 2.2, 0.7], [10.03, 0.21, 2.16], [9.01, 6.38, 0.71], [5.21, 4.59, 0.72], [13.84, 1.97, 2.17], [10.39, 4.42, 2.17], [8.63, 2.18, 0.72], [13.66, 5.03, -6.53], [20.6, 1.52, -8.0], [18.8, 3.91, -8.0], [15.44, 2.63, -6.54], [16.59, 5.43, -6.55], [17.65, 1.12, -7.97], [15.24, 4.35, -6.52], [19.03, 2.21, -8.03], [17.77, 0.28, -6.55], [16.6, 6.37, -7.99], [12.83, 4.57, -7.98], [21.43, 1.99, -6.54], [17.99, 4.41, -6.55], [16.24, 2.16, -8.0], [13.63, 5.06, -3.62], [20.58, 1.67, -5.11], [18.78, 3.95, -5.08], [15.4, 2.66, -3.63], [16.57, 5.44, -3.63], [17.63, 1.15, -5.17], [15.21, 4.38, -3.62], [18.99, 2.24, -5.03], [17.86, 0.14, -3.62], [16.61, 6.37, -5.09], [12.81, 4.59, -5.07], [21.42, 2.05, -3.63], [17.98, 4.43, -3.63], [16.21, 2.12, -5.06], [13.62, 5.06, -0.72], [20.59, 1.67, -2.15], [18.78, 3.96, -2.17], [15.41, 2.66, -0.72], [16.58, 5.43, -0.72], [17.64, 1.18, -2.14], [15.21, 4.37, -0.74], [18.99, 2.23, -2.17], [17.64, 0.21, -0.72], [16.61, 6.38, -2.18], [12.78, 4.61, -2.18], [21.45, 1.98, -0.72], [17.98, 4.41, -0.72], [16.21, 2.12, -2.19], [13.61, 5.07, 2.18], [20.6, 1.52, 0.74], [18.82, 3.93, 0.75], [15.42, 2.67, 2.18], [16.58, 5.41, 2.18], [17.64, 1.16, 0.74], [15.19, 4.38, 2.17], [19.02, 2.2, 0.72], [17.6, 0.2, 2.18], [16.6, 6.38, 0.73], [12.78, 4.61, 0.72], [21.44, 1.95, 2.18], [17.94, 4.36, 2.17], [16.22, 2.16, 0.72], [21.21, 5.07, -6.54], [28.19, 1.54, -7.98], [26.42, 3.91, -7.98], [23.03, 2.68, -6.54], [24.19, 5.41, -6.54], [25.22, 1.14, -7.98], [22.79, 4.39, -6.53], [26.59, 2.17, -7.98], [25.17, 0.18, -6.53], [24.21, 6.36, -7.99], [20.37, 4.63, -7.99], [29.04, 1.93, -6.53], [25.51, 4.33, -6.55], [23.81, 2.15, -7.99], [21.19, 5.08, -3.64], [28.18, 1.53, -5.1], [26.35, 3.89, -5.08], [23.06, 2.72, -3.63], [24.17, 5.43, -3.62], [25.22, 1.13, -5.08], [22.77, 4.41, -3.63], [26.58, 2.16, -5.08], [25.22, 0.17, -3.62], [24.22, 6.36, -5.08], [20.37, 4.62, -5.09], [29.03, 1.95, -3.63], [25.47, 4.31, -3.6], [23.8, 2.15, -5.08], [21.21, 5.08, -0.72], [28.19, 1.51, -2.18], [26.33, 3.89, -2.16], [23.04, 2.69, -0.71], [24.18, 5.44, -0.71], [25.23, 1.14, -2.18], [22.8, 4.4, -0.74], [26.6, 2.18, -2.17], [25.2, 0.2, -0.72], [24.21, 6.38, -2.17], [20.37, 4.62, -2.18], [29.03, 1.98, -0.73], [25.55, 4.38, -0.7], [23.82, 2.16, -2.18], [21.21, 5.07, 2.23], [28.2, 1.52, 0.73], [26.39, 3.91, 0.74], [23.02, 2.68, 2.19], [24.19, 5.43, 2.2], [25.23, 1.15, 0.73], [22.82, 4.39, 2.18], [26.61, 2.19, 0.73], [25.21, 0.2, 2.18], [24.22, 6.38, 0.74], [20.39, 4.64, 0.71], [29.04, 1.97, 2.18], [25.6, 4.41, 2.2], [23.83, 2.17, 0.73]]}}, "run_times": ["r²SCAN relaxation of the crystal's own cell in VASP (14 atoms): 129 s on 16 vCPUs (Intel Xeon).", "r²SCAN relaxation in VASP (182 atoms): 429 s on 32 vCPUs (AMD EPYC).", "a leg of a r²SCAN trajectory in VASP, 17 runs (182 atoms): 445 to 3,763 s each on 32 vCPUs (AMD EPYC, Intel Xeon).", "r²SCAN relaxation after a trajectory, in VASP (182 atoms): 1,127 s on 32 vCPUs (AMD EPYC).", "single points in VASP (r²SCAN, PBEsol, RPBE), 3 runs (182 atoms): 281 to 2,126 s each on 32 vCPUs (AMD EPYC).", "single point in VASP (r²SCAN), 4 runs (182 atoms): 370 to 2,099 s each on 32 vCPUs (AMD EPYC, Intel Xeon).", "single points in VASP (r²SCAN, HSE06), 3 runs (182 atoms): 1,184 to 2,575 s each on 32 vCPUs (AMD EPYC, Intel Xeon).", "r²SCAN single point in VASP, with Bader's charges by critic2 (182 atoms): 214 s on 32 vCPUs (AMD EPYC)."]}